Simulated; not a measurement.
{"formula": "CsMnO4", "space_group": "Pnma", "property": "spin–orbit splittings at the band edges", "method": {"name": "r²SCAN with spin–orbit coupling", "program": "dft", "known_error": "In our tests on 11 semiconductors with no atom heavier than tellurium, r²SCAN's split-off energies were typically 5% under the measured ones (in Carrier and Wei, arXiv:cond-mat/0403409), while its gaps are usually too narrow, and its spin splittings have had only one test against measurement (Sakano et al., arXiv:1205.3005)."}, "notes": ["The bands, and so the gap, were made self-consistent with spin–orbit coupling, with no atom moved.", "The crystal has an inversion, which with time reversal keeps every level twofold, so no band's spins are split.", "Coordinates of k are in the reciprocal axes of the conventional cell.", "The remaining notes are on the crystal's structure and ground state.", "The gap in r²SCAN is typically 20 to 30% too narrow, by our tests."], "values": {"r²SCAN_gap_without_the_coupling_eV": 2.44, "r²SCAN_gap_with_the_coupling_eV": 2.44, "valence_top_at": "near k = (0, 0, 0.33)", "conduction_bottom_at": "Γ", "valence_spin_splitting_meV": 0, "valence_spin_splitting_coefficient_α_eV_Å": 0, "conduction_spin_splitting_meV": 0, "conduction_spin_splitting_coefficient_α_eV_Å": 0}, "structure": {"cell": {"a": 10.042, "b": 5.742, "c": 7.973}, "sites": [["Cs", "4c", 0.1954, 0.25, 0.1483], ["Mn", "4c", 0.04, 0.25, 0.7103], ["O", "4c", 0.126, 0.25, 0.5424], ["O", "4c", 0.3846, 0.25, 0.8312], ["O", "8d", 0.0751, 0.0238, 0.8184]], "relaxed_in": "r²SCAN", "starting_structure": "a measured one from the Crystallography Open Database"}, "ground_state": {"method": "r²SCAN", "program": "dft", "energy_above_hull_meV_per_atom": 0, "magnetic_order": "none"}, "notes_on_the_results": {"notes": ["Without the coupling, neither edge is a threefold level that lies clear of the other bands, so no split-off energy is given."]}, "run_times": {"this_property": ["r²SCAN+SOC single point with band energies (24 atoms, 24 k-points, with a search for the band edges over many further k-points): 21 s on 16 vCPUs (AMD EPYC)."]}}